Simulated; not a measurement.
{"formula": "BaP4Te2", "space_group": "Pnma", "property": "lattice thermal conductivity", "of": {"temperature_K": 600}, "method": {"name": "the phonons' Boltzmann equation with three-phonon, four-phonon and isotope scattering, and wave-like tunnelling between branches, on forces from r²SCAN+rVV10", "program": "The DFT code, phono3py 4.13 and FourPhonon 1.3, with our own scripts for the force constants", "known_error": "In our test of r²SCAN near 300 K on 44 crystals that are bonded in three dimensions, it lay typically 13% above single crystals' measured values and 50% above polycrystals', and one in ten was off by a factor of 2."}, "notes": ["The conductivity is a mean over directions, for the perfect lattice as it is at 0 K, whether or not that survives to this temperature.", "The force constants were fitted to the forces in 50 randomly displaced supercells, with Born charges found by perturbation theory with r²SCAN.", "The strongest bonds set the cubic forces' share, which says little of a loosely held atom.", "The carriers' medians are weighted by the heat that each mode carries, and that of the free path needn't be the product of the other two. These medians follow whichever modes still carry the heat, so more scattering can raise them.", "The carriers' speed along a direction is only its part that way, and the figures that name no direction are of the mean.", "Branches are counted from the lowest at each wavevector.", "The phonons' mesh has 189 wavevectors, and a listed mode's share of the heat is that of all its equivalent wavevectors together. The modes nearest Γ also stand for the longer waves that the mesh misses, so their shares, and those of the lowest frequencies, depend on the mesh. The four-phonon rates are sampled at random, so the lifetime and share of a mode that is scattered mostly that way can be far off.", "Tunnelling between branches is in the conductivity, and is left out of the shares of the heat and of the medians.", "The grains' walls are taken to scatter every phonon. The values by axis within one grain have the bulk crystal's tunnelling.", "An element's sites are numbered in the order in which the structure lists them.", "Wavevectors q are in the reciprocal axes of the conventional cell.", "The values leave out spin–orbit coupling.", "The remaining notes are on the crystal's structure and ground state.", "The gap in r²SCAN+rVV10 is typically 20 to 30% too narrow, by our tests."], "values": {"conductivity_W_per_m_K": 1.1, "conductivity_by_axis_W_per_m_K": {"a": 0.51, "b": 2.4, "c": 0.47}, "isotopically_pure_conductivity_W_per_m_K": 1.1, "conductivity_in_100_nm_grains_W_per_m_K": 1.0, "conductivity_by_axis_within_one_100_nm_grain_W_per_m_K": {"a": 0.46, "b": 2.2, "c": 0.41}, "frequency_below_which_heat_is_carried_in_100_nm_grains_cm-1": {"50%": 85, "90%": 188}, "percent_of_heat_by_the_lowest_three_branches_in_100_nm_grains": 28, "lattice_thermal_diffusivity_mm2_per_s": 0.76, "isochoric_heat_capacity_MJ_per_m3_K": 1.47, "heat_carriers": {"median_free_path_nm": 8.3, "median_speed_km_per_s": 2.0, "median_lifetime_ps": 3.4, "percent_of_heat_capacity_that_carries_half_the_heat": 2.8}, "heat_carriers_along_the_best_direction": {"median_speed_km_per_s": 2.2, "median_lifetime_ps": 2.8, "percent_of_heat_capacity_that_carries_half_the_heat": 2.1}, "heat_carriers_along_the_worst_direction": {"median_speed_km_per_s": 1.3, "median_lifetime_ps": 6.2, "percent_of_heat_capacity_that_carries_half_the_heat": 0.45}, "frequency_below_which_heat_is_carried_cm-1": {"50%": 68, "90%": 188}, "percent_of_heat_by_frequency_cm-1": {"0 to 25": 11, "25 to 50": 32, "50 to 75": 8, "75 to 100": 6, "100 to 125": 9, "125 to 150": 8, "150 to 175": 9, "175 to 200": 10, "200 to 225": 1, "225 to 250": 1, "over 250": 5}, "percent_of_heat_by_branch": {"1": 11, "2": 11, "3": 9, "4": 6, "5": 5, "6": 2, "7 to 84": 57}, "modes_that_carry_the_most_heat": [{"branch": 3, "at": "q = (0, 1/9, 1/7)", "equivalent_wavevectors": 4, "frequency_cm-1": 32, "speed_km_per_s": 3.4, "lifetime_ps": 11, "percent_of_heat": 2.4}, {"branch": 3, "at": "q = (0, 1/9, 0)", "equivalent_wavevectors": 2, "frequency_cm-1": 27, "speed_km_per_s": 3.9, "lifetime_ps": 15, "percent_of_heat": 2.0}, {"branch": 5, "at": "q = (1/3, 1/9, 1/7)", "equivalent_wavevectors": 8, "frequency_cm-1": 38, "speed_km_per_s": 2.8, "lifetime_ps": 7.3, "percent_of_heat": 2.0}, {"branch": 4, "at": "q = (1/3, 1/9, 0)", "equivalent_wavevectors": 4, "frequency_cm-1": 34, "speed_km_per_s": 3.4, "lifetime_ps": 7.3, "percent_of_heat": 1.7}, {"branch": 1, "at": "q = (0, 1/9, 0)", "equivalent_wavevectors": 2, "frequency_cm-1": 11, "speed_km_per_s": 2.0, "lifetime_ps": 31, "percent_of_heat": 1.1}, {"branch": 45, "at": "q = (1/3, 2/9, 3/7)", "equivalent_wavevectors": 8, "frequency_cm-1": 167, "speed_km_per_s": 3.7, "lifetime_ps": 3.0, "percent_of_heat": 1.1}, {"branch": 2, "at": "q = (0, 0, 1/7)", "equivalent_wavevectors": 2, "frequency_cm-1": 14, "speed_km_per_s": 2.0, "lifetime_ps": 22, "percent_of_heat": 1.0}, {"branch": 3, "at": "q = (0, 0, 1/7)", "equivalent_wavevectors": 2, "frequency_cm-1": 22, "speed_km_per_s": 3.1, "lifetime_ps": 8.9, "percent_of_heat": 1.0}], "heat_capacity_weighted_anharmonic_linewidth_percent_of_frequency": 2.6, "that_linewidth_without_four_phonon_scattering_percent": 1.4, "cubic_forces_at_classical_thermal_displacements_percent_of_harmonic": 24, "four_phonon_percent_of_heat_carrying_phonons_scattering": 20, "tunnelling_percent_of_conductivity": 15}, "structure": {"cell": {"a": 16.564, "b": 6.498, "c": 7.095}, "sites": [["Ba", "4c", 0.1621, 0.25, 0.1003], ["P", "4c", 0.0967, 0.25, 0.6659], ["P", "4c", 0.3785, 0.25, 0.1206], ["P", "8d", 0.0651, 0.0063, 0.4619], ["Te", "4c", 0.2473, 0.25, 0.5952], ["Te", "4c", 0.4373, 0.25, 0.4404]], "relaxed_in": "r²SCAN+rVV10", "starting_structure": "a measured one from the Crystallography Open Database"}, "ground_state": {"method": "r²SCAN+rVV10", "program": "dft", "energy_above_hull_meV_per_atom": 0, "magnetic_order": "none"}, "notes_on_the_results": {"notes": ["The conductivity would be 29% higher without four-phonon scattering, and unchanged in the relaxation-time approximation.", "Our own correction for the longest sound waves, which phono3py's mesh samples poorly, gives 6% of the conductivity.", "Tunnelling isn't calculated again for the mean values without four-phonon scattering, with one isotope of each element and in grains, but is held at 0.17 W/(m K).", "By the fitted force constants, the lowest optical mode at Γ is 27 cm⁻¹, moving the atoms mostly along c, with 37% of its kinetic energy on Te (36% on Te2), 32% on Ba and 31% on P (16% on P3); and the lowest mode of the waves that double the cell, at q = (1/2, 0, 0), is 16 cm⁻¹, moving the atoms mostly along c, with 48% of its kinetic energy on Te (26% on Te2 and 23% on Te1), 27% on Ba and 25% on P (12% on P3). Under 40 cm⁻¹ the fit can be off by tens of cm⁻¹, and can hide a weak instability.", "A separate calculation of its harmonic spectrum, by frozen waves, found no imaginary mode at its own wavevectors."]}, "run_times": {"this_property": ["Drawing of randomly displaced supercells: 2 s on 4 vCPUs (AMD EPYC).", "r²SCAN+rVV10 single point, 54 runs: from 17 s (84 atoms, 3 k-points) to 99 s (140 atoms, 8 k-points) on 16 vCPUs (AMD EPYC), summing to 32 min.", "r²SCAN DFPT permittivity and Born charges with their ground state (28 atoms, 32 k-points, further k-points of its own for the field's response): 3.5 min on 16 vCPUs (AMD EPYC).", "phono3py and FourPhonon, phonon Boltzmann transport with three-phonon scattering and randomly sampled four-phonon processes, after a fit of force constants to given forces (28 atoms, 189 three-phonon q-points): 5.6 min on 16 vCPUs (AMD EPYC).", "Together these used 11 vCPU-hours."]}}